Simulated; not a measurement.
{"formula": "NH4Cl", "space_group": "P-43m", "property": "the elastic constants, and the bulk, shear and Young's moduli", "method": {"name": "small strains, starting from the crystal as relaxed in PBEsol", "program": "our DFT code", "run_in": "PBEsol", "as_run": ["Our DFT code strained the relaxed crystal, in PBEsol."], "in_general": "The cell is strained slightly along each independent direction, its atoms are relaxed, and the elastic constants are read from the stresses, in the ground state's own method and magnetic order. The moduli are Hill's means for a dense polycrystal at 0 K. They say how a perfect crystal gives at first, and nothing of when it yields or breaks. Our DFT code, VASP or ABINIT gives the forces and stresses, and our own scripts fit the constants to them. Outside our DFT code they also relax the atoms, and they correct VASP's stress for its cutoff.", "caveats": ["The moduli of chains, molecules or separate atoms can depend strongly on how dispersion forces are treated. In our tests on seven such crystals, rVV10 multiplied r²SCAN's bulk modulus by 1.0 to 2.1, most in a noble gas and least in those with hydrogen bonds.", "At room temperature it is cubic, with its NH₄ ions in two orientations at random. This is the cubic form that it takes when cold, in which they all have the same."]}, "notes": ["Our DFT code strained the relaxed crystal, in PBEsol.", "The moduli of chains, molecules or separate atoms can depend strongly on how dispersion forces are treated. In our tests on seven such crystals, rVV10 multiplied r²SCAN's bulk modulus by 1.0 to 2.1, most in a noble gas and least in those with hydrogen bonds."], "values": {"bulk_modulus_in_GPa": 28, "shear_modulus_in_GPa": 15, "Young's_modulus_in_GPa": 38}, "structure": {"cell": {"a": 3.783}, "sites": [["N", "1a", 0, 0, 0], ["H", "4e", 0.1598, 0.1598, 0.1598], ["Cl", "1b", 0.5, 0.5, 0.5]], "relaxed_in": "PBEsol", "starting_structure": "a calculated one from the Materials Project"}, "notes_on_the_results": {"notes": ["Elastic constants in GPa (atoms relaxed under strains of about 1%): C₁₁ = 48.4, C₁₂ = 17.5, C₄₄ = 14.5.", "A polycrystal, by Hill's mean: bulk modulus 27.8 GPa, shear modulus 14.9 GPa, Young's modulus 37.8 GPa, Poisson's ratio 0.27."]}, "run_times": {"this_calculation": ["Our DFT code, PBEsol relaxation in a fixed cell for the elastic constants, 2 runs (6 atoms, 500 k-points, 5 steps): 6 s each on 4 vCPUs (AMD EPYC)."]}}